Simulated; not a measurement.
{"property": "adsorption energy", "adsorbate": "AlHMe2", "adsorbate_name": "hydridodimethylaluminium", "adsorbate_formula": "C2H7Al", "surface": "amorphous SiO₂ with 4.1 OH per nm²", "series": ["Adsorption of compounds of Al on amorphous SiO₂ with 4.1 OH per nm², changing the ligands", "Adsorption of AlHMe2 on hydroxylated amorphous oxides, changing the oxide", "Adsorption of AlHMe2 on hydroxylated SiO₂, changing its form and face", "Adsorption of AlHMe2 on the metals, nitrides and oxides that meet in selective deposition, changing the surface"], "definition": "The energy of the slab with one adsorbate, less those of the relaxed clean slab and the free adsorbate, so that a negative one means binding. It has no zero-point, thermal or spin–orbit term.", "method": "Plane-wave PAW DFT, with a dipole correction and Gaussian smearing of 0.01 eV, extrapolated to none. r²SCAN+rVV10 relaxed the slabs at a cutoff of 570 eV with the Γ point. rev-vdW-DF2, RPBE-D3, HSE06-D3 and ωB97M-V are self-consistent single points on those structures, at 510 eV (570 for ωB97M-V). D3 is the dftd3 library's, with zero damping for RPBE and Becke–Johnson damping for HSE06. The free adsorbate is in a box, at Γ, relaxed from a conformer that the learned potential OrbMol chose. The DFT code's cutoffs are the middle of a smooth edge, and its single points have its search for lower electronic states. The slab's runs have no spin, and that with the adsorbate was tested for a magnetic state.", "slab": "The slab was cut from a glass that the learned potential PET-MAD-S 1.6 quenched from the melt, and that r²SCAN+rVV10 relaxed to zero stress. Its lower part is held, and the cut bonds there are capped with H or OH. That potential chose which silanols to condense, and annealed the top, and r²SCAN+rVV10 then chose among several forms. Its cell has 60 O, 29 Si and 12 H, and one adsorbate on one side, which is 0.69 per nm².", "search": "The learned potential PET-MAD with D3 proposed poses from 80 starts and 48 further moves, and a second search proposed other sites for a product. DFT took a few steps in 13 trials, and went on to relax 6. The search was for the whole molecule, and didn't look for its reactions, whose products may lie much lower. Starts were put in contact, so a barrier may lie between the gas and a structure here.", "known_errors": "Against 14 measured energies of small molecules on hydroxylated silica, r²SCAN+rVV10 failed our check. It missed them by 0.51 eV on average (95% of their mean), mostly binding too strongly, and changes between like cases by 0.30 eV (326%). The other methods' errors in the energies were 83% in rev-vdW-DF2, 78% in RPBE-D3, 101% in HSE06-D3 and 93% in ωB97M-V. All but one of those cases set a powder against the best site of a small patch of glass, which has deep hollows and strained Si. They leave out additions across a Si–O bond, by a rule made after the first results. On quartz, the one crystal, r²SCAN+rVV10's error was 5%. None of those adsorbates had Al. In 76 adsorptions of molecules on silicon and, less often, its oxide and nitride, mostly weak ones, the mean differences from our values corrected to CCSD(T) were 8% (0.05 eV) for r²SCAN+rVV10, 10% for rev-vdW-DF2, 12% for ωB97M-V, 15% for RPBE-D3 and 17% for HSE06-D3. In 70 random cases, two searches that were at least as thorough as this one differed by over 0.05 eV in five (by up to 1.2 eV, or about 50%), and in a sixth only one of them found a minimum with the molecule whole. So a lower structure is missed in a few per cent or more. In 25 cases, 1.3 to 2 times the area moved the energy by 0.02 eV on average (1%), and 0.19 at most. In 27 cases on nine crystalline faces, a slab half as thick again moved it by 0.01 eV on average (1%) and 0.08 at most, but on rutile TiO₂(110) the thickness moved it by up to 0.3 eV (12%). ", "notes": ["This is one patch of 1.5 nm² of one glass, whose sites differ from each other and from other patches'. It has strained small rings, and hollows about 5 Å deep.", "The energies count from a single molecule, but its vapour can be largely dimers or larger clusters, from which it would bind less strongly.", "The energies here count from a higher, metastable form."], "adsorption_energy_eV": {"r²SCAN+rVV10": -1.36, "rev-vdW-DF2": -1.18, "RPBE-D3": -1.08, "HSE06-D3": -1.33, "ωB97M-V": -1.26}, "agreement": "The 5 functionals agree on the sign. They span 0.28 eV, or 21% of r²SCAN+rVV10's value.", "lower_product_from_another_start": {"about": "So in r²SCAN+rVV10 the whole adsorbate is at best metastable. The barrier to this wasn't calculated and may be high, and other products may lie lower.", "binding": "It is split into C2H6Al (bonded to the surface's O) and H (bonded to the surface's Si). Within the adsorbate 1 Al–H bond opened. Within the slab 1 Si–O bond opened.", "energy_from_the_same_zero_eV": {"r²SCAN+rVV10": -2.16, "rev-vdW-DF2": -1.99, "RPBE-D3": -2.0, "HSE06-D3": -2.17, "ωB97M-V": -2.16}}, "log10_of_the_desorption_rate_per_s": {"about": "Only an estimate, which takes the binding energy for the barrier. Its prefactor of 1e16 per second is assumed, and could be off by two or three powers of ten. Each 0.1 eV of error in the energy is about another, and r²SCAN+rVV10 mostly binds too strongly, so the true rate is probably higher, and may lie outside the range. A reaction may come first.", "150 °C": {"r²SCAN+rVV10": 0, "range_over_the_functionals": [0, 3]}, "300 °C": {"r²SCAN+rVV10": 4, "range_over_the_functionals": [4, 7]}}, "in_r²SCAN+rVV10": {"geometry": {"about": "A bond here is a distance within 0.4 Å of the sum of two covalent radii, or 0.3 Å with H.", "binding": "Its Al is bonded to 1 O of the surface.", "bonds_to_the_surface": {"adsorbate Al (which had bonds to 2 C and 1 H) to surface O (which had bonds to 1 H and 1 Si)": {"ang": [1.97], "bond_index_ICOBI": [0.36]}}, "height_of_its_lowest_Al_over_the_outermost_O_ang": 1.68, "its_most_changed_bonds_free_and_adsorbed_ang": {"Al–H": [[1.591, 1.651]], "Al–C": [[1.948, 1.958], [1.948, 1.954]]}, "angles_free_and_adsorbed_deg": {"at its bonded Al": [[118.6, 119.0, 122.4], [112.6, 114.1, 122.8]]}, "largest_move_in_the_slab_but_for_H_ang": {"O": 0.21}, "shortest_distance_to_its_periodic_images_ang": 7.15}, "parts_of_the_energy_eV": {"straining_the_slab": 0.22, "straining_the_adsorbate": 0.26, "joining_the_two_in_those_shapes": -1.84}, "rVV10's_term_within_the_whole_eV": -0.19, "bader_charges_e": {"net_on_the_adsorbate's_atoms": 0.07, "at_its_closest_bonds_before_and_after": {"adsorbate Al (which had bonds to 2 C and 1 H)": [2.32, 2.39], "surface O (which had bonds to 1 H and 1 Si)": [-1.49, -1.57]}}, "dipole_of_the_free_adsorbate_debye": 0.69, "shift_of_the_vacuum_level_on_adsorption_eV": 0.47, "other_relaxed_structures": [{"binding": "Its Al is bonded to 1 O of the surface.", "closest_bonds": ["adsorbate Al (which had bonds to 2 C and 1 H) to surface O (which had bonds to 1 H and 1 Si), 1.97 Å"], "energy_from_the_same_zero_eV": -1.33}, {"binding": "Its Al is near enough to the surface's O for a long or partial bond.", "closest_bonds": ["adsorbate Al (which had bonds to 2 C and 1 H) to surface O (which had bonds to 2 Si), 2.27 Å"], "energy_from_the_same_zero_eV": -0.8}], "structure": {"about": "In Å, from the slab's nearest atom, with z along the outward normal.", "cell_ang": [[12.048, 0.0, 0.0], [-0.184, 12.041, 0.0], [0.0, 0.0, 32.0]], "adsorbate": ["Al -2.38 0.90 1.29", "H -0.85 1.12 0.73", "C -2.87 -0.97 1.58", "H -2.48 -1.66 0.83", "H -3.96 -1.11 1.61", "H -2.49 -1.32 2.54", "C -2.96 2.34 2.48", "H -2.43 2.31 3.44", "H -2.79 3.34 2.07", "H -4.03 2.27 2.72"], "nearest_atoms_of_the_slab": ["H 0.00 0.00 0.00", "O -3.31 1.35 -0.39", "H -3.12 2.32 -0.61", "O 0.38 -0.64 -0.65", "H -1.51 3.50 -0.55", "O -2.04 -0.55 -1.76", "H -2.57 -3.02 -1.87", "O -2.41 3.63 -0.91", "O -3.48 -3.21 -1.60", "H 1.04 3.39 -0.32", "Si -3.37 0.37 -1.70", "O -4.56 -0.69 -1.54", "O 0.29 3.91 -0.62", "Si -0.45 -0.78 -2.00", "Si -4.65 -2.20 -2.10"]}}, "orbital_levels_from_the_vacuum_eV": {"about": "A thin slab's edges differ from a thick crystal's, and may be those of either face. An empty level within 1.2 eV of the vacuum is left out.", "r²SCAN+rVV10": {"clean_slab_over_the_whole_zone": {"highest_filled": -8.15, "lowest_empty": -1.94}, "free_adsorbate": {"highest_filled": -6.74, "lowest_empty": -1.21}, "with_the_adsorbate_on_the_mesh": {"highest_filled": -6.57, "lowest_empty": -2.35, "shares_of_those_on_the_adsorbate": [0.98, 0.01]}}, "HSE06": {"clean_slab_over_the_whole_zone": {"highest_filled": -9.09, "lowest_empty": -1.75}, "free_adsorbate": {"highest_filled": -7.38, "lowest_empty": -1.21}, "with_the_adsorbate_on_the_mesh": {"highest_filled": -7.2, "lowest_empty": -2.15, "shares_of_those_on_the_adsorbate": [0.98, 0.01]}}}, "runs_below": "They are those on the slab with its adsorbate, and any that ran out of memory. The references' had like inputs, and are left out with their warnings. The first steps were stopped after six on purpose, which the DFT code can call a failure.", "run_times": ["search for poses with the learned potential PET-MAD-S 1.6.0 and D3 (111 atoms): 1,219 s on 16 vCPUs (Intel Xeon).", "r²SCAN+rVV10 first steps from several poses in the DFT code, 4 runs (111 atoms): 141 to 304 s each on 8 vCPUs (AMD EPYC).", "r²SCAN+rVV10 relaxation, 6 runs (111 atoms): 95 to 196 s each on 8 vCPUs (AMD EPYC).", "relaxations with a learned potential, and not DFT (111 atoms): 58 s on one shared H100.", "r²SCAN+rVV10 single point, 4 runs (111 atoms): 86 to 171 s each on 8 vCPUs (AMD EPYC).", "rev-vdW-DF2 and RPBE single points, 2 runs (111 atoms): 29 to 61 s each on 8 vCPUs (AMD EPYC).", "HSE06 single point, 2 runs (111 atoms): 12 to 13 s each on one H200.", "ωB97M-V single point, 2 runs (111 atoms): 17 s each on one H200."]}